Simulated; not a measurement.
{"formula": "Zr2ZnAl", "space_group": "Cmmm", "property": "plasma frequency and Fermi velocity", "method": {"name": "r²SCAN", "program": "The DFT code and BoltzTraP2 26.3.1", "known_error": "In our tests on 28 metals, its plasma frequencies missed the measured ones by 13% in the median and were mostly too high, most of all in the magnets Fe and FeSn, at 1.7 and 2.6 times the measured."}, "notes": ["BoltzTraP2 interpolated the bands from 2915 irreducible k-points. The sums over the Fermi surface are at 300 K, without spin–orbit coupling. The plasma frequency is Drude's, unscreened. All electrons are taken to have one mean free path λ, which isn't calculated. Correlations that make electrons heavier are left out."], "values": {"plasma_frequency_eV": 4.01, "rms_fermi_velocity_1e5_m_per_s": 4.02, "resistivity_times_mean_free_path_1e-16_ohm_m2": 13.4, "lowest_plasma_frequency_eV": 2.92, "highest_plasma_frequency_eV": 4.68, "resistivity_times_mean_free_path_along_best_axis_1e-16_ohm_m2": 10.0, "resistivity_times_mean_free_path_along_worst_axis_1e-16_ohm_m2": 24.7}, "structure": {"cell": {"a": 6.117, "b": 8.056, "c": 3.051}, "sites": [["Zr", "4e", 0.25, 0.25, 0], ["Zn", "2c", 0.5, 0, 0.5], ["Al", "2d", 0, 0, 0.5]], "relaxed_in": "r²SCAN", "starting_structure": "a calculated one from the Alexandria database"}, "ground_state": {"method": "r²SCAN", "program": "dft", "energy_above_hull_meV_per_atom": 63, "magnetic_order": "none"}, "notes_on_the_results": {"notes": ["The plasma frequency is 4.68 eV along c, 4.21 along a and 2.92 along b, with a root mean square of 4.01. On their own k-mesh, these sums have 0.71 states per eV and atom at the Fermi level.", "The resistivity times λ is 10.0 × 10⁻¹⁶ Ω m² along c, 12.1 along a and 24.7 along b, with a harmonic mean of 13.4."]}, "run_times": {"this_property": ["r²SCAN single point with band energies, 5 runs (4 atoms, 600 k-points): from 10 s (bands at 432 k-points) to 15 s (bands at 320 k-points) on 4 vCPUs (Intel Xeon), summing to 61 s.", "r²SCAN single point with band energies, 2 runs (4 atoms, 600 k-points): 7 s (bands at 1,088 k-points) and 11 s (bands at 2,915 k-points) on 16 vCPUs (AMD EPYC).", "BoltzTraP2, band interpolation and Boltzmann transport, 4 runs (4 atoms, 5 bands): from 6 s (176 irreducible k-points) to 47 s (2,915 irreducible k-points) on 4 vCPUs (Intel Xeon), summing to 69 s.", "Together these used 13 vCPU-minutes."]}}